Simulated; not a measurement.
{"formula": "Pd6In2Bi", "space_group": "P-62m", "property": "optical response and colour of a metal", "method": {"name": "r²SCAN", "program": "dft", "known_error": "In our tests on 21 metals, its reflectance near 633 nm missed the measured one by 4 percentage points in the median, but by 19 to 28 in copper, TiN and AuAl₂, and in an earlier test by 38 in VN."}, "notes": ["The spectrum is that of independent particles, without local fields or spin–orbit coupling. The free electrons' damping isn't calculated, but taken as 0.1 eV. The transitions between bands are smeared by 0.1 eV, and their lifetimes, which would smooth peaks and dips, are left out.", "A reflectance is a flat surface's at normal incidence, and the colour is that of its mirror reflection in daylight. They and ε are means over polarisations. The film is free-standing and has that mean ε, and the sunlight is AM1.5G. The sphere is far smaller than the wavelength, and a value for a range is a mean over photon energy.", "The lowest plasmon is taken as the first energy at which ε₁ rises through zero with an ε₂ under 2, or under 5 if that zero is sharp. The strongest peak of energy loss can lie far higher. Over 8 eV ε₁ often grazes zero, so the plasmon can be many eV wide, and another zero could have counted. Its energy hasn't been tested against measurement."], "structure": {"cell": {"a": 7.543, "c": 3.196}, "sites": [["Pd", "3f", 0.2985, 0, 0], ["Pd", "3g", 0.6223, 0, 0.5], ["In", "2c", "1/3", "2/3", 0], ["Bi", "1b", 0, 0, 0.5]], "relaxed_in": "r²SCAN", "starting_structure": "a calculated one from the Alexandria database"}, "values": {"unscreened_plasma_energy_of_free_electrons_eV": 5.0, "polarisation_of_plasmon_and_onset": "none, as they are those of the mean ε", "lowest_plasmon_eV": 10.99, "interband_onset_eV": null, "reflectance_percent": {"450 nm": 51, "550 nm": 60, "633 nm": 61, "650 nm": 61}, "permittivity_at_633_nm": {"ε1": -5.8, "ε2": 18}, "interband_ε2": {"0.5 eV": 60, "0.75 eV": 61, "1 eV": 36, "1.25 eV": 21, "1.5 eV": 18, "2 eV": 18, "3 eV": 8.9, "5 eV": 6.3}, "plasmonic_quality_−ε1/ε2_at_633_nm": 0.31, "colour_CIELAB": {"L*": 82, "a*": -2, "b*": 8, "C*": 9}, "sunlight_absorbed_by_an_opaque_piece_percent": 36, "daylight_through_a_10_nm_film_percent": 28, "width_of_hyperbolic_range_eV": 0.0, "absorption_of_a_small_sphere_in_water_um2_per_um3": {"400 to 700 nm": 22, "700 to 1350 nm": 5.4}, "mean_interband_ε2_from_800_to_2500_nm": 38}, "ground_state": {"method": "r²SCAN", "program": "dft", "energy_above_hull_meV_per_atom": 85, "magnetic_order": "none"}, "notes_on_the_results": {"notes": ["With the transitions between bands, the lowest plasmon lies at 10.99 eV, where the mean ε₁ rises through zero and ε₂, with the free electrons' part, is 2.0.", "The mean ε₂ of the transitions between bands is already over 1 at 0.3 eV, the lowest energy that is looked at, so no onset is given. A clear window, in which it stays under 1 just above the plasmon, is looked for only where the plasmon lies under 5 eV.", "At 633 nm, by axis, ε is −9.3 + 16i across c and 1.2 + 23i along c. Depending on the polarisation, it reflects 64% across c and 55% along c, a contrast of 9 points.", "The absorption of a small sphere of it in water has no strong, clear peak between 0.5 and 5 eV, but rises to 68 μm² per μm³ by 5 eV. The sphere's plasmon needs ε₁ near −3.5 and a small ε₂.", "From 3.48 eV to 5.09 eV, ε₁ is negative for one polarisation and positive for another, and that is the widest of several such stretches. But to count as hyperbolic it has to be larger in size than ε₂ in both, and no such range is 0.05 eV wide. Within that stretch it comes nearest at 4.07 eV, where ε is −1.4 + 7.7i across c and 1.5 + 8.2i along c."]}, "run_times": {"this_property": ["r²SCAN single point with independent-particle optics (9 atoms, 504 k-points, 153 bands, k·p interpolation between the k-points): 3.6 min on 4 vCPUs (Intel Xeon)."]}}